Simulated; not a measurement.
{"formula": "ZrTe", "space_group": "P4/nmm", "property": "one free layer's structure and bands, and the energy to peel it off the crystal", "method": {"name": "r²SCAN+rVV10", "program": "dft", "known_error": "In our tests its exfoliation energies lay within the wide scatter of measurements for three crystals and 35% under the one measurement for a fourth, and of gapless layers only graphene has been compared, whose work function it put 0.3 eV too low."}, "notes": ["The layer's values leave out spin–orbit coupling.", "The shortest contact between the crystal's layers is Te–Te.", "The layer was relaxed with about 14 Å of vacuum between its images, keeping its symmetry, and wasn't tested for distortions or unstable vibrations. Its cell is converged to about 0.3% by its stress, with any steps made between relaxations in fixed cells.", "The space group and the ground state are the bulk crystal's, as are the sizes of the errors in the later notes, though their warnings about the method hold for the layer too."], "values": {"exfoliation_energy_meV_per_Å2": 31.9, "exfoliation_energy_meV_per_atom": 115, "layer_band_gap_eV": 0.0, "layer_states_at_fermi_level_per_eV_per_atom": 0.62, "layer_work_function_eV": 3.67, "layer_magnetic_order": "none", "layer_thickness_between_outermost_nuclei_Å": 4.3, "layer_strain_when_freed_percent": -0.4, "layer_spacing_in_the_crystal_Å": 7.05, "shortest_contact_between_layers_Å": 3.87}, "structure": {"free_layer": {"layer_group_in_its_standard_setting": "p4/nmm", "cell": {"a": 3.774, "b": 3.774, "gamma": 90.0}, "columns": ["element", "x", "y", "height_Å"], "atoms": [["Zr", 0.5, 0.5, -0.885], ["Zr", 0.0, 0.0, 0.885], ["Te", 0.0, 0.0, -2.152], ["Te", 0.5, 0.5, 2.152]], "relaxed_in": "r²SCAN+rVV10"}, "bulk_crystal": {"origin_choice": 2, "cell": {"a": 3.788, "c": 7.05}, "sites": [["Zr", "2c", 0.25, 0.25, 0.1295], ["Te", "2c", 0.25, 0.25, 0.6986]], "relaxed_in": "r²SCAN+rVV10", "starting_structure": "a calculated one from the Alexandria database"}}, "ground_state": {"method": "r²SCAN+rVV10", "program": "dft", "energy_above_hull_meV_per_atom": 54, "magnetic_order": "none"}, "notes_on_the_results": {"notes": ["The remaining notes are on the crystal's structure and ground state.", "The crystal lies 54 meV per atom above another structure of this formula, a measured one (COD 1541211) in space group P-6m2."]}, "run_times": {"this_property": ["r²SCAN+rVV10 single point, 5 runs (4 atoms): from 11 s (225 k-points, cell with vacuum) to 21 s (225 k-points, spin-polarised, cell with vacuum) on 4 vCPUs (AMD EPYC), summing to 82 s.", "r²SCAN+rVV10 single point (4 atoms, 2,250 k-points): 23 s on 16 vCPUs (AMD EPYC).", "r²SCAN+rVV10 relaxation in a fixed cell, 3 runs (4 atoms, 225 k-points, cell with vacuum): from 14 s (4 steps) to 23 s (5 steps) on 4 vCPUs (AMD EPYC), summing to 52 s.", "r²SCAN+rVV10 single point with band energies (4 atoms, 225 k-points, bands at 111 k-points, cell with vacuum): 22 s on 4 vCPUs (AMD EPYC).", "Together these used 17 vCPU-minutes."]}}